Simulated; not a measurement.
{"material": "amorphous La₁O₀.₉₁N₀.₃₉ on InGaAs₂", "family": "amorphous insulators on silicon, germanium and other cubic channels", "design": {"channel": "InGaAs2", "host": "La", "guest": null, "share": 0.4, "nitrogen": 0.3}, "what": "one periodic stack of amorphous La₁O₀.₉₁N₀.₃₉ and InGaAs₂(001), with two interfaces", "formula": "Ga24In24La55As40N25O57", "method": "A stack is periodic, with two abrupt interfaces on InGaAs₂(001), and has no native oxide, interlayer, hydrogen or fixed charge. Both of the channel's faces end in Ga and In. The insulator has just enough extra anions to take the electrons of the faces' cut bonds. The channel is an unstrained, ordered cell of eight atoms, and not a random alloy. The insulator was melted and quenched between the faces by the learned potential PET-MAD, with every mass set to 25 u, under restraints that keep the channel whole, its back bonds free of anions, the anions apart and the film unpolarised. Then r²SCAN relaxed it for up to about eight steps at one k-point, with the channel's inner planes held, and lined up the two sides by the potentials at their atoms. The insulator's edges are medians over 6 cells of the glass alone, which PET-MAD quenched and r²SCAN relaxed. They are from PBE0 with 1/ε∞ of exact exchange, in one snapshot of PET-MAD's zero-point and 300 K vibrations. The channel's edges are HSE06's at r²SCAN's lattice, with the valence edge raised as spin–orbit coupling raises r²SCAN's. The code is our DFT code, but for the channel's lattice and spin–orbit shift and the glass's ε∞, which are VASP's.", "check_against_measurements": {"summary": "This method failed its check, against internal photoemission from one group on 12 channels and photoemission from seven groups on silicon. Between channels, a change in the insulator's conduction edge over the channel's valence edge was 0.68 eV off (root mean square), where 0.5 was allowed and predicting no change gives 0.70. A change of insulator was 0.69 eV off for electrons, against 0.64, and 0.87 for holes, against 0.92. Without silica, both were about twice as far off as predicting no change. Against internal photoemission, the conduction edges of insulators other than silica lay 0.5 eV too low on silicon, on average, and 0.5 eV too high on germanium. Barriers for holes were 0.7 eV too high on average, and Al₂O₃'s and HfO₂'s on silicon 0.9 to 2.3 eV too high. Nine of the alloy channels weren't compared, SiGe among them. The channel's gap, which the barrier for electrons subtracts, is unchecked, as are the density, the permittivity and the bonds.", "properties": {}}, "caveats": ["The potential feels no long-range field, and it sets where the ions near the interface end up, and so the interface's dipole. Melting eight pairs again in r²SCAN moved their mean barriers by up to 0.7 eV, and the standard errors leave that out.", "A stack has a gap if r²SCAN gives it over 0.3 eV at its one k-point. The others are averaged in, and the mean is unsound if they are the majority.", "By our own rule, a cell is partly crystallised if its cations' strongest Bragg peak is over half a perfect crystal's. Glassy ones have 0.15 to 0.4 of it, and some lie between.", "The hybrid's gaps of these glasses can miss those of real films by about 2 eV either way. Silica's is 9.9 eV against a measured 8.9 (Afanas'ev and Stesmans, 2000)."], "this_stack": {"electron_barrier_ev": 1.074, "hole_barrier_ev": 1.202, "r2scan_gap_at_one_k_point_ev": 1.093}, "mean_of_all_stacks": {"electron_barrier_ev": 1.502, "hole_barrier_ev": 0.777, "percent_with_a_gap": 100.0}, "partly_crystallised": false, "strongest_bragg_peak_of_the_cations": 0.275, "mean_atom_of_the_channel_faces": {"bonds_to_insulator_anions": 1.875, "bonds_to_insulator_cations": 0.0, "bonds_along_the_face": 0.125, "share_with_under_four_bonds": 0.0}, "largest_force_left_ev_angstrom": 0.383, "quench_ps": 13.8, "structure_from_learned_potential": {"lattice_angstrom": [[11.782, 0.0, 0.0], [0.0, 11.782, 0.0], [0.0, 0.0, 34.739]], "sites_fractional": [["Ga", 0.0389, 0.0379, 0.429], ["In", 0.2463, 0.2571, 0.4258], ["Ga", 0.0189, 0.5101, 0.4278], ["In", 0.2268, 0.7276, 0.4329], ["Ga", 0.4454, 0.9354, 0.4331], ["In", 0.7877, 0.2792, 0.4227], ["Ga", 0.478, 0.4643, 0.4237], ["In", 0.6996, 0.6816, 0.4247], ["As", 0.1154, 0.3778, 0.3819], ["As", 0.385, 0.1136, 0.389], ["As", 0.1141, 0.8727, 0.3875], ["As", 0.3761, 0.6196, 0.3862], ["As", 0.6148, 0.361, 0.3814], ["As", 0.8937, 0.1242, 0.3829], ["As", 0.6029, 0.8571, 0.3889], ["As", 0.8839, 0.6243, 0.3843], ["Ga", 0.0016, 0.2518, 0.3386], ["In", 0.2483, 0.997, 0.3417], ["Ga", 0.9976, 0.7524, 0.3407], ["In", 0.2493, 0.5003, 0.3393], ["Ga", 0.4972, 0.2386, 0.3398], ["In", 0.7459, 0.9956, 0.3413], ["Ga", 0.4931, 0.7434, 0.3404], ["In", 0.7498, 0.499, 0.3396], ["As", 0.1151, 0.125, 0.2968], ["As", 0.385, 0.375, 0.2968], ["As", 0.1151, 0.625, 0.2968], ["As", 0.385, 0.875, 0.2968], ["As", 0.6151, 0.125, 0.2968], ["As", 0.885, 0.375, 0.2968], ["As", 0.6151, 0.625, 0.2968], ["As", 0.885, 0.875, 0.2968], ["Ga", 0.0, 0.0, 0.2544], ["In", 0.25, 0.25, 0.2544], ["Ga", 0.0, 0.5, 0.2544], ["In", 0.25, 0.75, 0.2544], ["Ga", 0.5, 0.0, 0.2544], ["In", 0.75, 0.25, 0.2544], ["Ga", 0.5, 0.5, 0.2544], ["In", 0.75, 0.75, 0.2544], ["As", 0.1151, 0.375, 0.212], ["As", 0.385, 0.125, 0.212], ["As", 0.1151, 0.875, 0.212], ["As", 0.385, 0.625, 0.212], ["As", 0.6151, 0.375, 0.212], ["As", 0.885, 0.125, 0.212], ["As", 0.6151, 0.875, 0.212], ["As", 0.885, 0.625, 0.212], ["Ga", 0.0, 0.25, 0.1696], ["In", 0.25, 0.0, 0.1696], ["Ga", 0.0, 0.75, 0.1696], ["In", 0.25, 0.5, 0.1696], ["Ga", 0.5, 0.25, 0.1696], ["In", 0.75, 0.0, 0.1696], ["Ga", 0.5, 0.75, 0.1696], ["In", 0.75, 0.5, 0.1696], ["As", 0.1151, 0.125, 0.1272], ["As", 0.385, 0.375, 0.1272], ["As", 0.1151, 0.625, 0.1272], ["As", 0.385, 0.875, 0.1272], ["As", 0.6151, 0.125, 0.1272], ["As", 0.885, 0.375, 0.1272], ["As", 0.6151, 0.625, 0.1272], ["As", 0.885, 0.875, 0.1272], ["Ga", 0.9999, 0.0034, 0.0849], ["In", 0.2454, 0.2527, 0.0833], ["Ga", 0.0046, 0.5006, 0.0869], ["In", 0.2526, 0.746, 0.083], ["Ga", 0.4957, 0.0072, 0.0827], ["In", 0.7463, 0.2519, 0.0827], ["Ga", 0.4997, 0.5074, 0.082], ["In", 0.7441, 0.7545, 0.0856], ["As", 0.1219, 0.3945, 0.0419], ["As", 0.376, 0.128, 0.0384], ["As", 0.1253, 0.886, 0.0414], ["As", 0.3832, 0.6268, 0.0363], ["As", 0.6228, 0.3901, 0.0377], ["As", 0.881, 0.1179, 0.0417], ["As", 0.6154, 0.8786, 0.0405], ["As", 0.89, 0.6314, 0.0478], ["Ga", 0.9865, 0.2738, 0.0075], ["In", 0.2694, 0.974, 0.9905], ["Ga", 0.0017, 0.7574, 0.0065], ["In", 0.302, 0.4542, 0.9934], ["Ga", 0.4646, 0.291, 0.0029], ["In", 0.7611, 0.975, 0.9949], ["Ga", 0.4822, 0.78, 0.9967], ["In", 0.8027, 0.4907, 0.0], ["O", 0.6933, 0.4082, 0.8954], ["O", 0.9343, 0.7538, 0.5413], ["O", 0.0146, 0.5358, 0.8724], ["O", 0.2575, 0.6807, 0.8911], ["La", 0.4958, 0.5914, 0.5898], ["La", 0.7196, 0.2566, 0.9404], ["La", 0.9606, 0.9235, 0.7986], ["La", 0.3029, 0.3894, 0.6444], ["O", 0.5052, 0.0157, 0.6009], ["N", 0.3559, 0.8435, 0.467], ["N", 0.7721, 0.7412, 0.8818], ["La", 0.9914, 0.4219, 0.6678], ["La", 0.424, 0.7218, 0.6909], ["O", 0.5148, 0.7699, 0.5427], ["O", 0.6781, 0.2407, 0.5984], ["La", 0.0339, 0.491, 0.9411], ["La", 0.1491, 0.0362, 0.864], ["La", 0.7501, 0.9561, 0.8795], ["O", 0.6261, 0.7675, 0.6951], ["N", 0.8896, 0.3538, 0.9732], ["O", 0.0591, 0.6707, 0.9664], ["N", 0.383, 0.3676, 0.4567], ["N", 0.9848, 0.7788, 0.6625], ["N", 0.1228, 0.1465, 0.4571], ["O", 0.3875, 0.9621, 0.6958], ["La", 0.7571, 0.4971, 0.4922], ["O", 0.4912, 0.62, 0.8748], ["N", 0.9127, 0.1586, 0.7149], ["N", 0.917, 0.2794, 0.7251], ["O", 0.2869, 0.2003, 0.6234], ["La", 0.5148, 0.9881, 0.8139], ["O", 0.7249, 0.968, 0.8053], ["O", 0.4928, 0.8182, 0.7806], ["N", 0.9678, 0.9452, 0.8853], ["O", 0.8344, 0.5909, 0.9491], ["O", 0.7854, 0.0231, 0.6339], ["La", 0.645, 0.323, 0.8399], ["N", 0.8989, 0.4111, 0.5387], ["N", 0.594, 0.5433, 0.4524], ["La", 0.2904, 0.99, 0.6328], ["N", 0.9695, 0.7197, 0.8016], ["La", 0.5462, 0.4325, 0.7012], ["La", 0.4977, 0.6133, 0.8033], ["O", 0.3679, 0.3234, 0.7333], ["N", 0.4211, 0.1792, 0.5239], ["O", 0.5336, 0.9276, 0.8773], ["O", 0.0174, 0.1294, 0.8088], ["La", 0.8383, 0.6054, 0.8342], ["O", 0.1573, 0.2665, 0.5332], ["O", 0.4655, 0.407, 0.8301], ["N", 0.2231, 0.9505, 0.5618], ["O", 0.5376, 0.6967, 0.9547], ["O", 0.3655, 0.5836, 0.5321], ["La", 0.7475, 0.2259, 0.6688], ["O", 0.6508, 0.0629, 0.7087], ["La", 0.9582, 0.7631, 0.4741], ["O", 0.1938, 0.0202, 0.9346], ["La", 0.7501, 0.1346, 0.7615], ["O", 0.5456, 0.0147, 0.4682], ["N", 0.3367, 0.1551, 0.8718], ["N", 0.9167, 0.5638, 0.7094], ["O", 0.8702, 0.87, 0.7392], ["O", 0.7026, 0.9625, 0.5321], ["La", 0.4717, 0.6744, 0.4843], ["O", 0.9058, 0.4058, 0.4509], ["La", 0.3363, 0.5034, 0.8794], ["O", 0.9173, 0.5466, 0.6161], ["La", 0.9715, 0.2607, 0.4992], ["La", 0.5247, 0.2162, 0.4666], ["La", 0.9538, 0.9769, 0.6809], ["O", 0.726, 0.442, 0.6647], ["La", 0.7338, 0.7586, 0.5489], ["O", 0.4349, 0.568, 0.7394], ["O", 0.1365, 0.4299, 0.6097], ["O", 0.1277, 0.7088, 0.5854], ["La", 0.6195, 0.9229, 0.6489], ["La", 0.319, 0.3857, 0.5229], ["N", 0.093, 0.0243, 0.6334], ["La", 0.5, 0.9694, 0.5338], ["La", 0.7508, 0.0052, 0.4642], ["N", 0.7647, 0.7066, 0.4823], ["O", 0.6679, 0.3015, 0.7334], ["O", 0.0871, 0.1964, 0.9754], ["O", 0.64, 0.1638, 0.8796], ["La", 0.9861, 0.0462, 0.9472], ["O", 0.4147, 0.4071, 0.5848], ["O", 0.5596, 0.1685, 0.7912], ["N", 0.0956, 0.6139, 0.4619], ["La", 0.2301, 0.2327, 0.9333], ["La", 0.8075, 0.4443, 0.7493], ["O", 0.1761, 0.4791, 0.689], ["O", 0.3437, 0.0731, 0.7751], ["La", 0.7872, 0.1009, 0.5725], ["La", 0.3575, 0.2478, 0.8102], ["La", 0.0881, 0.1771, 0.7496], ["O", 0.4465, 0.5424, 0.6547], ["N", 0.3364, 0.7646, 0.6286], ["La", 0.2946, 0.7674, 0.5599], ["O", 0.6671, 0.5521, 0.5549], ["La", 0.4811, 0.2177, 0.5951], ["La", 0.1566, 0.6759, 0.6505], ["O", 0.2264, 0.7232, 0.7187], ["O", 0.6812, 0.7622, 0.6146], ["La", 0.2679, 0.9021, 0.7539], ["N", 0.4063, 0.8911, 0.9663], ["La", 0.2585, 0.4834, 0.7505], ["N", 0.7722, 0.0563, 0.9413], ["N", 0.7448, 0.201, 0.4778], ["La", 0.9399, 0.757, 0.918], ["O", 0.0752, 0.2176, 0.8905], ["O", 0.1715, 0.8851, 0.8174], ["O", 0.9122, 0.8638, 0.9766], ["O", 0.9434, 0.963, 0.4655], ["La", 0.0351, 0.9014, 0.582], ["La", 0.6946, 0.7931, 0.7568], ["La", 0.4808, 0.0875, 0.9139], ["O", 0.168, 0.3292, 0.794], ["La", 0.0851, 0.2077, 0.5993], ["La", 0.7749, 0.416, 0.5929], ["O", 0.523, 0.2353, 0.9563], ["La", 0.1425, 0.6922, 0.8379], ["La", 0.8129, 0.6668, 0.6576], ["O", 0.9084, 0.2751, 0.6272], ["La", 0.4161, 0.7846, 0.9086], ["La", 0.4669, 0.1435, 0.7192], ["La", 0.6632, 0.6018, 0.9165], ["N", 0.2332, 0.4349, 0.9361], ["La", 0.0128, 0.7178, 0.7325], ["La", 0.033, 0.5462, 0.5618], ["O", 0.279, 0.5747, 0.8133], ["O", 0.0909, 0.9751, 0.7412], ["O", 0.9731, 0.0993, 0.554], ["O", 0.8368, 0.3797, 0.816], ["N", 0.6913, 0.6018, 0.7841], ["La", 0.2325, 0.0855, 0.5112], ["O", 0.5095, 0.2648, 0.665], ["La", 0.017, 0.3252, 0.839]]}, "structure_after_r2scan": {"lattice_angstrom": [[11.782, 0.0, 0.0], [0.0, 11.782, 0.0], [0.0, 0.0, 34.739]], "sites_fractional": [["Ga", 0.0352, 0.0449, 0.4263], ["In", 0.2474, 0.2606, 0.4261], ["Ga", 0.0123, 0.5191, 0.4249], ["In", 0.2228, 0.7339, 0.4286], ["Ga", 0.4427, 0.9394, 0.4301], ["In", 0.7843, 0.2838, 0.4216], ["Ga", 0.4797, 0.4698, 0.4221], ["In", 0.7012, 0.6901, 0.4252], ["As", 0.1131, 0.3796, 0.3821], ["As", 0.3826, 0.1168, 0.3867], ["As", 0.11, 0.8796, 0.385], ["As", 0.3742, 0.6208, 0.3841], ["As", 0.613, 0.3636, 0.3802], ["As", 0.8924, 0.1318, 0.381], ["As", 0.6017, 0.8601, 0.3871], ["As", 0.8791, 0.6293, 0.382], ["Ga", 0.0033, 0.2546, 0.3381], ["In", 0.2481, 0.9973, 0.3407], ["Ga", 0.9974, 0.7543, 0.3402], ["In", 0.2479, 0.4986, 0.3389], ["Ga", 0.4966, 0.2388, 0.3395], ["In", 0.746, 0.9957, 0.3421], ["Ga", 0.4927, 0.7426, 0.3401], ["In", 0.749, 0.4988, 0.3392], ["As", 0.1151, 0.125, 0.2968], ["As", 0.385, 0.375, 0.2968], ["As", 0.1151, 0.625, 0.2968], ["As", 0.385, 0.875, 0.2968], ["As", 0.6151, 0.125, 0.2968], ["As", 0.885, 0.375, 0.2968], ["As", 0.6151, 0.625, 0.2968], ["As", 0.885, 0.875, 0.2968], ["Ga", 0.0, 0.0, 0.2544], ["In", 0.25, 0.25, 0.2544], ["Ga", 0.0, 0.5, 0.2544], ["In", 0.25, 0.75, 0.2544], ["Ga", 0.5, 0.0, 0.2544], ["In", 0.75, 0.25, 0.2544], ["Ga", 0.5, 0.5, 0.2544], ["In", 0.75, 0.75, 0.2544], ["As", 0.1151, 0.375, 0.212], ["As", 0.385, 0.125, 0.212], ["As", 0.1151, 0.875, 0.212], ["As", 0.385, 0.625, 0.212], ["As", 0.6151, 0.375, 0.212], ["As", 0.885, 0.125, 0.212], ["As", 0.6151, 0.875, 0.212], ["As", 0.885, 0.625, 0.212], ["Ga", 0.0, 0.25, 0.1696], ["In", 0.25, 0.0, 0.1696], ["Ga", 0.0, 0.75, 0.1696], ["In", 0.25, 0.5, 0.1696], ["Ga", 0.5, 0.25, 0.1696], ["In", 0.75, 0.0, 0.1696], ["Ga", 0.5, 0.75, 0.1696], ["In", 0.75, 0.5, 0.1696], ["As", 0.1151, 0.125, 0.1272], ["As", 0.385, 0.375, 0.1272], ["As", 0.1151, 0.625, 0.1272], ["As", 0.385, 0.875, 0.1272], ["As", 0.6151, 0.125, 0.1272], ["As", 0.885, 0.375, 0.1272], ["As", 0.6151, 0.625, 0.1272], ["As", 0.885, 0.875, 0.1272], ["Ga", 0.0009, 0.0024, 0.0851], ["In", 0.2459, 0.2513, 0.0832], ["Ga", 0.0052, 0.4987, 0.0868], ["In", 0.2526, 0.7455, 0.0834], ["Ga", 0.497, 0.0048, 0.0833], ["In", 0.7464, 0.2519, 0.0828], ["Ga", 0.4982, 0.507, 0.0823], ["In", 0.7446, 0.7541, 0.0862], ["As", 0.118, 0.3887, 0.0409], ["As", 0.3801, 0.1265, 0.0392], ["As", 0.1236, 0.8829, 0.0417], ["As", 0.3811, 0.6255, 0.0366], ["As", 0.6188, 0.3877, 0.0382], ["As", 0.8822, 0.1171, 0.0418], ["As", 0.6134, 0.8745, 0.0413], ["As", 0.8874, 0.6274, 0.0493], ["Ga", 0.9771, 0.274, 0.0051], ["In", 0.2776, 0.9684, 0.994], ["Ga", 0.998, 0.751, 0.0081], ["In", 0.2964, 0.4542, 0.9934], ["Ga", 0.4599, 0.2923, 0.0023], ["In", 0.7593, 0.9719, 0.9968], ["Ga", 0.4835, 0.7742, 0.9968], ["In", 0.793, 0.493, 0.001], ["O", 0.6857, 0.4002, 0.8951], ["O", 0.91, 0.8168, 0.5425], ["O", 0.0051, 0.5642, 0.8776], ["O", 0.257, 0.6965, 0.8886], ["La", 0.497, 0.5931, 0.5902], ["La", 0.7155, 0.2558, 0.9408], ["La", 0.9571, 0.9248, 0.7965], ["La", 0.3037, 0.3868, 0.6487], ["O", 0.4892, 0.0145, 0.6018], ["N", 0.3527, 0.8411, 0.4608], ["N", 0.7738, 0.7345, 0.8798], ["La", 0.982, 0.4191, 0.6694], ["La", 0.4102, 0.7257, 0.6892], ["O", 0.5067, 0.7762, 0.5393], ["O", 0.6775, 0.2388, 0.5934], ["La", 0.0295, 0.4861, 0.9424], ["La", 0.1674, 0.0077, 0.8714], ["La", 0.7604, 0.9584, 0.8812], ["O", 0.6194, 0.7722, 0.6955], ["N", 0.8754, 0.3559, 0.9736], ["O", 0.0564, 0.6627, 0.9688], ["N", 0.3833, 0.3732, 0.4545], ["N", 0.9761, 0.7847, 0.6553], ["N", 0.1252, 0.1471, 0.4558], ["O", 0.4041, 0.9551, 0.6919], ["La", 0.755, 0.5051, 0.4916], ["O", 0.4886, 0.6155, 0.8735], ["N", 0.9078, 0.1669, 0.7102], ["N", 0.9007, 0.2817, 0.7223], ["O", 0.2866, 0.1996, 0.6243], ["La", 0.5249, 0.993, 0.8223], ["O", 0.7319, 0.9728, 0.8062], ["O", 0.4807, 0.8286, 0.7845], ["N", 0.9745, 0.9416, 0.8909], ["O", 0.8241, 0.5916, 0.9506], ["O", 0.778, 0.0202, 0.6332], ["La", 0.6245, 0.3122, 0.8402], ["N", 0.892, 0.4162, 0.5364], ["N", 0.5906, 0.5564, 0.4506], ["La", 0.2872, 0.9906, 0.6337], ["N", 0.9628, 0.7159, 0.7987], ["La", 0.5438, 0.4425, 0.7011], ["La", 0.4878, 0.628, 0.8018], ["O", 0.3612, 0.3401, 0.7182], ["N", 0.4091, 0.1829, 0.5232], ["O", 0.5527, 0.914, 0.8831], ["O", 0.9761, 0.1342, 0.7969], ["La", 0.8304, 0.6098, 0.8326], ["O", 0.1424, 0.3061, 0.5322], ["O", 0.4357, 0.3866, 0.8344], ["N", 0.2198, 0.9516, 0.5619], ["O", 0.5363, 0.6854, 0.9558], ["O", 0.3613, 0.5827, 0.5325], ["La", 0.7367, 0.228, 0.6678], ["O", 0.6498, 0.0669, 0.7085], ["La", 0.9616, 0.7764, 0.4793], ["O", 0.1976, 0.0245, 0.9404], ["La", 0.7663, 0.1517, 0.7626], ["O", 0.5381, 0.0171, 0.4661], ["N", 0.3606, 0.0959, 0.8673], ["N", 0.9086, 0.5684, 0.708], ["O", 0.8647, 0.8673, 0.737], ["O", 0.6879, 0.9737, 0.5325], ["La", 0.4572, 0.6744, 0.4831], ["O", 0.8999, 0.4132, 0.4478], ["La", 0.3266, 0.5074, 0.8775], ["O", 0.9199, 0.5416, 0.6158], ["La", 0.9654, 0.2683, 0.4975], ["La", 0.5197, 0.2184, 0.4666], ["La", 0.9402, 0.9808, 0.6812], ["O", 0.7191, 0.4497, 0.6623], ["La", 0.7199, 0.7679, 0.5491], ["O", 0.4269, 0.5736, 0.7395], ["O", 0.1311, 0.4122, 0.6151], ["O", 0.1139, 0.6939, 0.5795], ["La", 0.6061, 0.9292, 0.6524], ["La", 0.3225, 0.3873, 0.5232], ["N", 0.0842, 0.0342, 0.6362], ["La", 0.4856, 0.9746, 0.5336], ["La", 0.745, 0.0078, 0.4672], ["N", 0.7728, 0.7143, 0.4821], ["O", 0.6549, 0.3057, 0.7346], ["O", 0.0689, 0.2151, 0.9656], ["O", 0.6409, 0.1488, 0.8772], ["La", 0.99, 0.0311, 0.953], ["O", 0.4156, 0.4066, 0.5856], ["O", 0.5259, 0.1675, 0.7914], ["N", 0.0906, 0.627, 0.4566], ["La", 0.2318, 0.2331, 0.9337], ["La", 0.7976, 0.449, 0.7491], ["O", 0.1674, 0.4876, 0.6904], ["O", 0.2954, 0.1001, 0.7617], ["La", 0.7954, 0.0997, 0.5735], ["La", 0.3328, 0.2267, 0.8158], ["La", 0.0941, 0.1704, 0.7428], ["O", 0.4426, 0.5486, 0.6539], ["N", 0.3128, 0.7656, 0.6273], ["La", 0.2855, 0.7648, 0.5605], ["O", 0.6623, 0.5537, 0.5526], ["La", 0.4793, 0.218, 0.596], ["La", 0.1385, 0.6705, 0.6481], ["O", 0.2209, 0.7369, 0.7173], ["O", 0.6599, 0.7499, 0.6136], ["La", 0.2663, 0.9059, 0.7553], ["N", 0.4127, 0.8906, 0.9668], ["La", 0.254, 0.4785, 0.7503], ["N", 0.7696, 0.0539, 0.9434], ["N", 0.7368, 0.2054, 0.4753], ["La", 0.9339, 0.7458, 0.9194], ["O", 0.1196, 0.2102, 0.8766], ["O", 0.1633, 0.8857, 0.816], ["O", 0.9054, 0.8563, 0.9798], ["O", 0.9378, 0.9677, 0.4605], ["La", 0.0305, 0.8909, 0.5886], ["La", 0.6879, 0.8027, 0.756], ["La", 0.4878, 0.0668, 0.9205], ["O", 0.1538, 0.3176, 0.7891], ["La", 0.0812, 0.2066, 0.6016], ["La", 0.7715, 0.4182, 0.5919], ["O", 0.5158, 0.235, 0.9555], ["La", 0.1312, 0.6921, 0.8379], ["La", 0.8045, 0.6657, 0.6561], ["O", 0.8998, 0.2749, 0.624], ["La", 0.4214, 0.7782, 0.9092], ["La", 0.4682, 0.1524, 0.7209], ["La", 0.6606, 0.5948, 0.9149], ["N", 0.231, 0.4327, 0.9351], ["La", 0.0091, 0.7191, 0.731], ["La", 0.0486, 0.5071, 0.5634], ["O", 0.2681, 0.5756, 0.8121], ["O", 0.083, 0.9686, 0.7405], ["O", 0.9818, 0.1172, 0.5489], ["O", 0.8132, 0.3456, 0.811], ["N", 0.6796, 0.6065, 0.7824], ["La", 0.2103, 0.0968, 0.5157], ["O", 0.5224, 0.2619, 0.6634], ["La", 0.003, 0.2963, 0.8314]]}, "definitions": "The barrier for holes is the channel's valence edge less the insulator's, and that for electrons is the insulator's conduction edge less the channel's. By our own rule, the glass's valence edge passes over one filled level for every 20 anions, which in oxides usually puts it 0.2 to 0.7 eV under the highest, and with nitrogen can put it further. Its conduction edge passes over up to as many empty levels that are spread over fewer than ten atoms.", "run_times": ["r²SCAN and HSE06 on the channel's crystal in our DFT code (8 atoms): 279 s on 16 vCPUs (AMD EPYC).", "melt, quench and vibrations of the glass with PET-MAD, 6 runs (92 atoms): 809 to 1,671 s each on 4 vCPUs (AMD EPYC, Intel Xeon).", "r²SCAN relaxation of the glass in our DFT code, 6 runs (92 atoms): 412 to 1,314 s each on 16 vCPUs (AMD EPYC).", "levels of the glass in our DFT code, once with HSE06 and twice with dielectric-dependent PBE0, 6 runs (92 atoms): 327 to 481 s each on 16 vCPUs (AMD EPYC).", "melt and quench of the insulator on the channel with PET-MAD, 10 runs (225 atoms): 472 to 1,448 s each on 16 vCPUs (AMD EPYC, Intel Xeon).", "r²SCAN relaxation of the stack in our DFT code, 10 runs (225 atoms): 410 to 876 s each on 16 vCPUs (AMD EPYC, Intel Xeon)."]}